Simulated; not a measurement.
{"formula": "YRhPdSi2", "space_group": "I-4m2", "property": "optical response and colour of a metal", "method": {"name": "r²SCAN", "program": "dft", "known_error": "In our tests on 21 metals, its reflectance near 633 nm missed the measured one by 4 percentage points in the median, but by 19 to 28 in copper, TiN and AuAl₂, and in an earlier test by 38 in VN."}, "notes": ["The spectrum is that of independent particles, without local fields or spin–orbit coupling. The free electrons' damping isn't calculated, but taken as 0.1 eV. The transitions between bands are smeared by 0.1 eV, and their lifetimes, which would smooth peaks and dips, are left out.", "A reflectance is a flat surface's at normal incidence, and the colour is that of its mirror reflection in daylight. They and ε are means over polarisations. The film is free-standing and has that mean ε, and the sunlight is AM1.5G. The sphere is far smaller than the wavelength, and a value for a range is a mean over photon energy.", "The lowest plasmon is taken as the first energy at which ε₁ rises through zero with an ε₂ under 2, or under 5 if that zero is sharp. The strongest peak of energy loss can lie far higher. Over 8 eV ε₁ often grazes zero, so the plasmon can be many eV wide, and another zero could have counted. Its energy hasn't been tested against measurement."], "structure": {"cell": {"a": 4.062, "c": 10.013}, "sites": [["Y", "2a", 0, 0, 0], ["Rh", "2c", 0, 0.5, 0.25], ["Pd", "2d", 0, 0.5, 0.75], ["Si", "4e", 0, 0, 0.3824]], "relaxed_in": "r²SCAN", "starting_structure": "a calculated one from the Open Quantum Materials Database"}, "values": {"unscreened_plasma_energy_of_free_electrons_eV": 4.05, "least_unscreened_plasma_energy_over_polarisations_eV": 3.23, "polarisation_of_plasmon_and_onset": "along c", "lowest_plasmon_eV": 16.44, "interband_onset_eV": null, "reflectance_percent": {"450 nm": 43, "550 nm": 53, "633 nm": 60, "650 nm": 61}, "permittivity_at_633_nm": {"ε1": -6.4, "ε2": 14}, "interband_ε2": {"0.5 eV": 60, "0.75 eV": 47, "1 eV": 33, "1.25 eV": 29, "1.5 eV": 24, "2 eV": 13, "3 eV": 7.9, "5 eV": 6.6}, "plasmonic_quality_−ε1/ε2_at_633_nm": 0.46, "colour_CIELAB": {"L*": 78, "a*": -1, "b*": 10, "C*": 10}, "sunlight_absorbed_by_an_opaque_piece_percent": 41, "daylight_through_a_10_nm_film_percent": 35, "width_of_hyperbolic_range_eV": 0.0, "absorption_of_a_small_sphere_in_water_um2_per_um3": {"400 to 700 nm": 23, "700 to 1350 nm": 4.7}, "mean_interband_ε2_from_800_to_2500_nm": 37}, "ground_state": {"method": "r²SCAN", "program": "dft", "energy_above_hull_meV_per_atom": 36, "magnetic_order": "none"}, "notes_on_the_results": {"notes": ["The free electrons' plasma energy is 4.05 eV (3.2 across c and 5.3 along c). The plasmon is given for light polarised along c, where the crystal conducts best. That polarisation's ε₁ first rises through zero at 2.85 eV, but with an ε₂ of 4.7 that is too damped to count as a plasmon. With such a loss a zero counts only if its width is under a fifth of its energy, and this one's width is 0.98 eV. The lowest zero that is sharp, or has little loss, is the plasmon at 16.44 eV.", "Up to 8 eV, the mean ε₂ of the transitions between bands has a local peak of 8.2 at 5.6 eV. For light polarised along c, the ε₂ of the transitions between bands is already over 1 at 0.3 eV, the lowest energy that is looked at, so no onset is given. A clear window, in which it stays under 1 just above the plasmon, is looked for only where the plasmon lies under 5 eV.", "At 633 nm, by axis, ε is −3.7 + 15i across c and −12 + 12i along c. Depending on the polarisation, it reflects 54% across c and 70% along c, a contrast of 16 points.", "Between 0.5 and 5 eV, a small sphere of it in water absorbs with its most prominent peak at 2.68 eV, where its cross-section for each volume is 34 μm² per μm³ and ε is −2.0 + 4.5i for the polarisation that absorbs most. By 5 eV that cross-section has risen further, to 49. The sphere's plasmon needs ε₁ near −3.5 and a small ε₂.", "From 6.39 eV to 7.19 eV, ε₁ is negative for one polarisation and positive for another, and that is the widest of several such stretches. But to count as hyperbolic it has to be larger in size than ε₂ in both, and no such range is 0.05 eV wide. Within that stretch it comes nearest at 6.82 eV, where ε is 0.91 + 6.4i across c and −0.98 + 6.9i along c."]}, "run_times": {"this_property": ["r²SCAN single point with independent-particle optics (5 atoms, 864 k-points, 69 bands, k·p interpolation between the k-points): 59 s on 4 vCPUs (AMD EPYC)."]}}